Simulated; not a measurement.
{"formula": "ScHf3C2Se2", "space_group": "P3m1", "property": "relaxed structure and formation energy", "method": {"name": "r²SCAN", "program": "dft", "known_error": "On compounds other than oxides and halides in our tests, it missed measured formation enthalpies by 0.06 eV per atom and volumes by 1.6% on average. Its competing phases and elements may have used any of our builds. Put on one zero, their energies agreed within 0.13 meV per atom in nine of ten, but about one magnetic run in fifty ended in another state."}, "notes": ["A learned potential took the relaxation's first steps, and DFT finished it. No distortion of lower symmetry was looked for, except any that an order of spins or orbitals brings, so the crystal may be unstable against one.", "The values with spin–orbit coupling rest on a further run, with no atom moved. All the others leave it out.", "The hull is built from a list of measured and predicted phases of these elements, in the same method. Most of those were relaxed by a learned potential and then loosely by DFT, which in a few left the potential's cell as it was.", "In our tests the cohesive energies of 22 transition metals missed by 0.4 eV per atom on average, and a compound carries its elements' errors in proportion.", "The states at the Fermi level are averaged over about 0.1 eV.", "A label such as Hf1 counts that element's sites, in the structure's order.", "Our list of phases has no other structure of this formula, so none was compared."], "values": {"formation_energy_eV_per_atom": -1.335, "energy_above_hull_meV_per_atom": 62, "cohesive_energy_eV_per_atom": 6.76, "band_gap_eV": 0.0, "states_at_fermi_level_per_eV_per_atom": 0.32, "unenhanced_sommerfeld_coefficient_mJ_per_K2_per_mol_of_atoms": 0.76, "density_g_per_cm3": 9.92, "volume_Å3_per_atom": 15.95, "magnetic_order": "none", "formation_energy_with_spin_orbit_eV_per_atom": -1.332, "band_gap_with_spin_orbit_eV": 0.0, "states_at_fermi_level_with_spin_orbit_per_eV_per_atom": 0.32, "dimensions_of_bonding": 3, "is_polar": true, "nearest_neighbours_Å": {"Hf–C": 2.29, "Sc–C": 2.35, "Hf–Se": 2.74}, "neighbours": {"Sc": "3 C at 2.35 Å, 3 Se at 2.77 Å, 3 Hf at 3.11 Å and 6 Sc at 3.44 Å [ScC₃Se₃ octahedron, angles 77 to 94°]", "Hf1 and Hf2": "3 C at 2.31 Å, 3 Se at 2.74 to 2.77 Å and 9 Hf at 3.09 to 3.44 Å [HfC₃Se₃ octahedron, angles 77 to 96°]", "Hf3": "3 C at 2.29 Å, 3 Se at 2.78 Å, 3 Sc at 3.11 Å and 6 Hf at 3.44 Å [HfC₃Se₃ octahedron, angles 77 to 98°]", "C1": "6 Hf at 2.31 Å", "C2": "3 Hf at 2.29 Å and 3 Sc at 2.35 Å", "Se1": "6 Hf (3 at 2.77 and 3 at 2.78 Å)", "Se2": "3 Hf at 2.74 Å and 3 Sc at 2.77 Å"}, "lowest_mixture_of_other_formulas": [{"formula": "Hf2CSe", "space_group": "P6_3/mmc", "share_of_atoms": 0.4, "formation_energy_eV_per_atom": -1.307, "structure_is_by_analogy": true}, {"formula": "Sc5Se6", "space_group": "C2/m", "share_of_atoms": 0.275, "formation_energy_eV_per_atom": -1.941, "structure_is_from": "Alexandria"}, {"formula": "Hf6C5", "space_group": "C2/m", "share_of_atoms": 0.206, "formation_energy_eV_per_atom": -1.04, "structure_is_from": "Alexandria"}, {"formula": "Hf10C9", "space_group": "C2/c", "share_of_atoms": 0.119, "formation_energy_eV_per_atom": -1.059, "structure_is_by_analogy": true}], "energy_above_that_mixture_meV_per_atom": 62}, "structure": {"cell": {"a": 3.443, "c": 12.429}, "sites": [["Sc", "1a", 0, 0, 0], ["Hf", "1a", 0, 0, 0.3066], ["Hf", "1b", "1/3", "2/3", 0.4966], ["Hf", "1b", "1/3", "2/3", 0.8079], ["C", "1c", "2/3", "1/3", 0.402], ["C", "1c", "2/3", "1/3", 0.8989], ["Se", "1a", 0, 0, 0.6518], ["Se", "1b", "1/3", "2/3", 0.1548]], "relaxed_in": "r²SCAN", "before_relaxation": {"source": "a calculated one from the Open Quantum Materials Database", "space_group": "P3m1", "cell": {"a": 3.444, "c": 12.484}, "sites": [["Sc", "1a", 0, 0, 0], ["Hf", "1a", 0, 0, 0.3067], ["Hf", "1b", "1/3", "2/3", 0.497], ["Hf", "1b", "1/3", "2/3", 0.8083], ["C", "1c", "2/3", "1/3", 0.4023], ["C", "1c", "2/3", "1/3", 0.8992], ["Se", "1a", 0, 0, 0.6524], ["Se", "1b", "1/3", "2/3", 0.1547]]}}, "notes_on_the_results": {"notes": ["Through its 3 C and 3 Se, Sc shares a face with 1 Hf, edges with 6 Sc and 3 Hf, and corners with 9 Hf. Through its 3 C and 3 Se, Hf1 shares a face with 1 Sc, edges with 9 Hf, and corners with 6 Sc and 3 Hf (Hf–C–Hf 180°). Through its 3 C and 3 Se, Hf2 shares a face with 1 Hf, edges with 9 Hf, and corners with 9 Hf (Hf–C/Se–Hf 138 to 180°). Through its 3 C and 3 Se, Hf3 shares a face with 1 Hf, edges with 3 Sc and 6 Hf, and corners with 3 Sc and 6 Hf (Hf–Se–Hf 138°).", "The formation energy is relative to hcp Sc (ferromagnetic in r²SCAN, unlike the real metal; the moments lower that metal by about 40 meV per Sc atom), hcp Hf, graphite and trigonal Se.", "No lower state came from starting with parallel spins."]}, "run_times": {"relaxation_and_ground_state": ["The learned potential PET-MAD, first guess at the structure, which DFT may not use (8 atoms): 11 s on 4 vCPUs (AMD EPYC).", "r²SCAN single point, 5 runs (8 atoms): from 12 s (300 k-points, light settings) to 28 s (784 k-points) on 4 vCPUs (AMD EPYC), summing to 94 s.", "r²SCAN relaxation (8 atoms, 363 k-points, 5 steps): 13 s on 16 vCPUs (AMD EPYC).", "r²SCAN single point with band energies (8 atoms, 450 k-points, bands at 182 k-points): 16 s on 16 vCPUs (AMD EPYC).", "r²SCAN single point with density of states (8 atoms, 225 k-points, 1,800-point k-mesh for the density of states): 32 s on 4 vCPUs (AMD EPYC).", "r²SCAN+SOC single point with density of states (8 atoms, 225 k-points, 1,800-point k-mesh for the density of states): 29 s on 16 vCPUs (AMD EPYC).", "Together these used 25 vCPU-minutes."]}}